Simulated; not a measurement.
{"formula": "Ba3Y2WO9", "space_group": "Immm", "property": "refractive index and optical absorption", "method": {"name": "r²SCAN by independent particles, moved to HSE06's gap, without excitons, local fields, phonons or spin–orbit coupling", "program": "dft", "known_error": "In our tests on 54 crystals with direct gaps over 1.2 eV, it missed the refractive index measured below the gap by 3% on average, while Abbe numbers were about a quarter too high, and absorption near the edge was often only half the measured."}, "notes": ["If p, d or f levels of W form a band edge, spin–orbit coupling mixes them, which can brighten a weak or forbidden transition, though not one that parity forbids, and can shrink the spread between polarisations.", "The onsets share the error of HSE06's gap. In our tests on 25 oxides of early transition metals to which it gave 2 to 4 eV, HSE06 missed the measured gap, mostly an edge of absorption, by 0.4 eV on average, and was usually too wide.", "Coordinates of k are in the reciprocal axes of the conventional cell.", "The remaining notes are on the crystal's structure and ground state.", "The gap in r²SCAN is typically 20 to 30% too narrow, by our tests."], "caution": "Some of these results are doubtful; see the notes after them.", "values": {"refractive_index_at_long_wavelengths": 2.03, "electronic_permittivity": 4.12, "refractive_index_at_589_nm": 2.08, "birefringence_at_long_wavelengths": 0.0, "birefringence_at_589_nm": 0.001, "abbe_number": 28, "onset_of_direct_absorption_at_1_per_μm_eV": 3.69, "onset_above_band_gap_eV": 0.17, "onset_of_direct_absorption_at_10_per_μm_eV": 5.0, "direct_absorption_at_589_nm_per_μm": 0, "efficiency_of_an_ideal_solar_cell_0.5_μm_thick_by_direct_absorption_percent": 0.4}, "structure": {"cell": {"a": 6.032, "b": 8.546, "c": 18.089}, "sites": [["Ba", "4g", 0, 0.2364, 0], ["Ba", "8l", 0, 0.2596, 0.3387], ["Y", "2b", 0, 0.5, 0.5], ["Y", "2c", 0.5, 0.5, 0], ["Y", "4i", 0, 0, 0.172], ["W", "4j", 0.5, 0, 0.3348], ["O", "4h", 0, 0.2464, 0.5], ["O", "8l", 0, 0.2731, 0.1695], ["O", "8m", 0.2497, 0, 0.0897], ["O", "8m", 0.2705, 0, 0.2608], ["O", "8m", 0.2749, 0, 0.4106]], "relaxed_in": "r²SCAN", "starting_structure": "a calculated one from the Materials Project"}, "ground_state": {"method": "r²SCAN", "program": "dft", "energy_above_hull_meV_per_atom": 13, "magnetic_order": "none"}, "notes_on_the_results": {"notes": ["Every transition is moved up by 1.10 eV, which makes the least direct gap 3.54 eV, as in HSE06. That is also its band gap, to within 0.02 eV.", "The transition across r²SCAN's least direct gap, at the zone-boundary point k = (0, 0, 1), is forbidden or nearly so: its Kane energy 2|p|²/m is under 0.01 eV. The first transition at that point whose mean Kane energy is 1 eV or more lies 1.93 eV higher.", "Some polarisation reaches 1 per μm at 3.67 eV, but from 3.84 to 4.19 eV none does, and only at 4.32 eV do they all. By axis, it is first reached at 3.68 eV along a, 4.25 eV along b and 3.67 eV along c. In between, the strongest absorption falls back to 0.58 per μm, at 4.04 eV.", "Up to 11 eV, the mean ε₂, smoothed by 0.1 eV, has peaks of 4.8 at 5.9 eV and 5.1 at 8.2 eV.", "A weaker band lies below the main absorption, and the onset at 1 per μm may be either's.", "The remaining notes are on the crystal's structure and ground state.", "The crystal lies 13 meV per atom above another structure of this formula, one built by analogy with a form of Ba₃Lu₂MoO₉, in space group P-3m1."]}, "run_times": {"this_property": ["HSE06 single point with band energies (30 atoms, 32 k-points, bands at 4 k-points): 76 s on 16 vCPUs (Intel Xeon Platinum 8223CL).", "r²SCAN single point with independent-particle optics (30 atoms, 48 k-points, 277 bands, k·p interpolation between the k-points): 3.9 min on 4 vCPUs (AMD EPYC).", "r²SCAN single point with independent-particle optics (30 atoms, 48 k-points, 1 k-point for the optics, 104 empty bands): 54 s on 4 vCPUs (AMD EPYC).", "Together these used 40 vCPU-minutes."]}}